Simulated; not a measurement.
{"formula": "PmBi2PuO8", "space_group": "C2/m", "property": "magnetic ground state among collinear orders", "method": {"name": "r²SCAN", "program": "our DFT code", "known_error": "On compounds of Ce, Yb and the actinides in our tests, it told rightly whether a magnet has a net moment or is an antiferromagnet in 29 of 41, and gave moments to 30 of 43 that have no magnetic order."}, "notes": ["The moments are spins alone, and a site's is that within a sphere whose radius is about 0.4 of its atom's shortest bond.", "A label such as O2 counts that element's sites, in the structure's order.", "The values with spin–orbit coupling rest on a further run, with no atom moved and the spins started along c. All the others leave it out. That run, and the one without it on the same k-points, are VASP's in r²SCAN, since our DFT code can't add it with our PAW files that hold 4f electrons in the core. VASP's hold them there too. A small change in an actinide's spin doesn't show that the coupling matters little.", "Pm is calculated as trivalent, with its 4f electrons held in the core, so their moment and levels are left out. Its PAW file is pslibrary's, regenerated with an added f projector that was set by agreement with VASP.", "A partly filled 5f shell has several states in r²SCAN, and a calculation can end in one that is up to 0.1 eV per atom above the lowest, with another gap and another ranking of the magnetic orders.", "The moments on plutonium are the spins alone, without the orbital moment, which opposes the spin and is usually as large or larger. The real moments on plutonium, and their order, may be quite different, or they may vanish.", "r²SCAN puts the filled 5f levels of plutonium too high and the empty ones too low, so the real gap may be much wider than r²SCAN's, as it was by 1.5 to 2 eV in our tests of three dioxides.", "The ground state's band edges weren't searched for again with spin–orbit coupling, so its gap with that may be too wide. The ground state's two gaps alone don't show whether spin–orbit coupling has inverted the bands.", "With spin–orbit coupling a gap in r²SCAN is usually too narrow, unless the bands are inverted, so it needn't be nearer the real one than the gap without.", "The ground state's values with spin–orbit coupling are our DFT code's without it, plus the changes that VASP finds in r²SCAN, since our DFT code can't add it with our PAW files that hold 4f electrons in the core."], "caution": "Some of these results are doubtful; see the notes after them.", "structure": {"cell": {"a": 7.566, "b": 7.5, "c": 7.099, "beta": 92.74}, "sites": [["Pm", "2a", 0, 0, 0], ["Bi", "4i", 0.4755, 0, 0.7628], ["Pu", "2c", 0, 0, 0.5], ["O", "4g", 0, 0.3154, 0], ["O", "4h", 0, 0.2482, 0.5], ["O", "4i", 0.164, 0, 0.296], ["O", "4i", 0.1948, 0, 0.7513]], "relaxed_in": "r²SCAN", "starting_structure": "a calculated one from the Alexandria database"}, "values": {"magnetic_order_without_4f_moments": "antiferromagnetic", "kind_of_order_is_decided_in_this_method": true, "net_moment_without_4f_moments_μB_per_formula_unit": 0.0, "site_moments_without_4f_moments_μB": {"Pu": [1.03, -1.03], "O2": [0.05, -0.05], "O3": [0.06, -0.06]}, "with_spin_orbit": {"sizes_of_spin_moments_without_4f_moments_μB": {"Pu": 0.94}}, "without_it_on_the_same_k_points": {"sizes_of_spin_moments_without_4f_moments_μB": {"Pu": 1.01}}, "list_of_orders": [{"order": "the ground state's order (spins opposed in all of the Pu–Pu pairs at 5.33 Å and all at 7.10 Å)", "energy_meV_per_magnetic_atom": -0.5}, {"order": "spins opposed in half of the Pu–Pu pairs at 5.33 Å and all at 7.10 Å", "energy_meV_per_magnetic_atom": -0.4}, {"order": "spins opposed in all of the Pu–Pu pairs at 5.33 Å and none at 7.10 Å", "energy_meV_per_magnetic_atom": -0.3}, {"order": "spins opposed in half of the Pu–Pu pairs at 5.33 Å and none at 7.10 Å", "energy_meV_per_magnetic_atom": -0.2}, {"order": "parallel spins", "energy_meV_per_magnetic_atom": 0}]}, "ground_state": {"method": "r²SCAN", "program": "our DFT code", "energy_above_hull_meV_per_atom": 96}, "notes_on_the_results": {"notes": ["By their coarse meshes of k-points, the list's energies can be several meV off.", "Spins are opposed in all of the Pu–Pu pairs at 5.33 Å and in all at 7.10 Å.", "This is the lowest state found from seven collinear starts. The list's distances and energies, per Pu, are from rougher runs with fewer k-points, on the structure relaxed from parallel spins. With the full k-points, and relaxed only where that promised a gain, this state lies 0.5 meV per Pu below parallel spins. Relaxing this order promised next to no gain, so its structure is the one to which the parallel start relaxed. The list leaves out further states, from −0.2 up."]}}